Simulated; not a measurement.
{"formula": "Zr2IrGa8", "space_group": "P4/mmm", "property": "orbital make-up of the electronic states", "method": {"name": "r²SCAN, with Löwdin's projections of the states", "program": "our DFT code", "known_error": "In our tests on 61 crystals, our DFT code and VASP agreed within 0.05 eV on a centre and 1 point on a share nine times in ten, but another choice of orbitals often changes a share by 10 to 60% of itself, and typically moves a centre by 0.1 eV, or by 0.3 for an early metal's d and 0.7 for a metal's p."}, "notes": ["Our DFT code projects the states on free atoms' orbitals, made orthogonal by Löwdin's method, and our own script averages over energy, so counts and shares are approximate.", "A shell's centre is the mean energy of the middle 80% of its filled states, over all its element's atoms, and its marks are the means around their 10% and 90% points. Its count includes its share of the bonds, so a formally empty shell has one too.", "Energies are from the Fermi level, and states are counted down to −12 eV, or −17 for Zr 4d, Ga 4s and Ga 4p. A shell may have gaps between its marks, so its centre is a mean and needn't be a level. Weight in a distant band can pull a mark far out, and the centre too.", "Densities of states are of both spins, and are converged to about 5%, except beside narrow peaks and in dips. Those at the Fermi level are averaged over about 0.1 eV, so beside a steep edge they take in its tail.", "The rest of the states lies in shells that aren't named, such as most elements' outer s, or in no orbital, as between the atoms. Most metals' empty p shells aren't projected on, so their neighbours' counts and shares take in part of that weight.", "These states are calculated without spin–orbit coupling, which would split Ir 5d."], "values": {"filled_shells": {"Zr 4d": {"electrons_per_atom": 3.3, "centre_eV": -2.91, "lower_mark_eV": -6.9, "upper_mark_eV": -0.6}, "Ir 5d": {"electrons_per_atom": 8.1, "centre_eV": -3.72, "lower_mark_eV": -6.1, "upper_mark_eV": -1.7}, "Ga 4s": {"electrons_per_atom": 1.1, "centre_eV": -7.0, "lower_mark_eV": -10.3, "upper_mark_eV": -2.6}, "Ga 4p": {"electrons_per_atom": 2.0, "centre_eV": -4.21, "lower_mark_eV": -8.9, "upper_mark_eV": -1.1}}, "states_at_the_fermi_level_per_eV_per_atom": 0.35, "mean_states_per_eV_per_atom_in_ranges_from_the_fermi_level": {"−1.5 to 0 eV": 0.3, "−0.3 to 0 eV": 0.38, "0 to 0.3 eV": 0.3, "0 to 1.5 eV": 0.44}, "shares_at_the_fermi_level_percent": {"Ga 4p": 44, "Zr 4d": 29, "Ga 4s": 16, "Ir 5d": 8, "the rest": 4}, "states_at_the_fermi_level_per_eV_per_atom_of_its_element": {"Zr 4d": 0.55, "Ir 5d": 0.29, "Ga 4s": 0.074, "Ga 4p": 0.21}}, "structure": {"cell": {"a": 4.189, "c": 10.702}, "sites": [["Zr", "2g", 0, 0, 0.3139], ["Ir", "1a", 0, 0, 0], ["Ga", "2e", 0, 0.5, 0.5], ["Ga", "2h", 0.5, 0.5, 0.3113], ["Ga", "4i", 0, 0.5, 0.1286]], "relaxed_in": "r²SCAN", "starting_structure": "a calculated one, made by putting other elements into a structure from the Materials Project or the Crystallography Open Database and relaxing it with the learned potential PET-OMat"}, "ground_state": {"method": "r²SCAN", "program": "our DFT code", "energy_above_hull_meV_per_atom": 17, "magnetic_order": "none"}, "notes_on_the_results": {"notes": ["Within 1.5 eV of the Fermi level the density of states, per eV and atom and averaged over about 0.1 eV, is highest (0.77) at the upper end of that range. Within 1.5 eV of the Fermi level it is lowest (0.25) at −0.90 eV."]}, "run_times": {"this_property": ["Our DFT code, r²SCAN single point with density of states (11 atoms, 324 k-points, 1,536-point k-mesh for the density of states): 19 s on 16 vCPUs (AMD EPYC)."]}}